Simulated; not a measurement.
{"material": "amorphous Si₉₅Sr₅ oxide", "family": "silicate glasses and oxynitrides", "design": {"base": "Si", "second": "Sr", "second_percent": 5, "third": null, "third_percent": 0, "fourth": null, "fourth_percent": 0, "nitrogen": 0}, "nominal_atomic_percent": {"O": 66.1, "Si": 32.2, "Sr": 1.69}, "method": "The learned potential PET-MAD-S 1.6 cooled 6 melts of about 100 atoms (starting temperature 4100 to 4500 K) at 90 to 99 K/ps, with its pressure corrected to DFT's, to 45% of their starting temperature, and then to 300 K in a few ps. r²SCAN+rVV10 then relaxed each glass's atoms and volume at 0 K. Springs kept the hot anions from pairing. So fast a quench leaves more disorder than a real glass has, and the composition may really crystallise or unmix. VASP then calculated the cells in r²SCAN+rVV10 at one k-point, without spin. A cell counts as relaxed if no force is over 0.15 eV/Å. A learned potential proposes how the ions follow a strain or a field, and directions in which it slides are pinned. That can leave one cell's modulus a fifth too high. The moduli are Voigt's averages, an upper bound. Neighbours are counted within 1.32 times the cation's usual distance to its three nearest anions, and their means are over the cations. The mean bond length averages each kind of bond's median. The formation energy is from the elements' crystals and molecules, whose runs had their own cutoff and k-meshes, with no correction. The electrons' responses are plain r²SCAN's. The spectrum is of independent electrons on a finer mesh, with the empty bands raised by HSE06's shift. Tauc's line is fitted where α is 30,000 to 200,000 per cm, and no gap is given where it ends well below the cells' lowest transitions. The index is at 633 nm, from ε∞ in a finite field, with that spectrum's dispersion.", "check_against_measurements": {"summary": "Against measurements on dense films and bulk glasses of oxides and oxynitrides, this method's mean error, and its root-mean-square error in a change, were: density 1% low and 5% (45 cases); Young's modulus 18% low and 21% (29 cases); index 1% high and 3% (34 cases); dielectric constant κ 3% low and 37% (76 cases); Tauc gap 13% low and 23% (31 cases, and 1 with no value). Over amorphous materials of all sorts, they were 1% high and 2% for 50 bond lengths, and 1% high and 13% for 53 coordination numbers. No formation energy or thermal conductivity was compared.", "properties": {"density": {"bar": "met", "least_change_taken_as_resolved": "12%"}, "Young's modulus": {"bar": "missed, with an error in a change of 21% (23% among films), against a bar of 11% and 64% for predicting no change", "least_change_taken_as_resolved": "26%"}, "refractive index": {"bar": "missed, with an error in a change of 4.1% among films, against a bar of 3.5% and 19% for predicting no change", "least_change_taken_as_resolved": "7%"}, "dielectric constant κ": {"bar": "missed, with an error in a change of 37% (45% among films), against a bar of 15% and 90% for predicting no change", "least_change_taken_as_resolved": "57%"}, "Tauc gap": {"bar": "missed, with an error in a change of 23%, against a bar of 9% and 39% for predicting no change", "least_change_taken_as_resolved": "26%"}, "mean bond length": {"bar": "missed, with an error in a change of 2.7% among films, against a bar of 2% and 22% for predicting no change", "least_change_taken_as_resolved": "4%"}, "mean coordination number": {"bar": "missed, with an error in a change of 13% (15% among films), against a bar of 10% and 69% for predicting no change", "least_change_taken_as_resolved": "17%"}}}, "density_g_per_cm3": {"mean": 2.408, "standard_error": 0.053, "cells": 6}, "youngs_modulus_gpa": {"mean": 70.958, "standard_error": 5.086, "cells": 6}, "refractive_index": {"mean": 1.48, "standard_error": 0.012, "cells": 4}, "static_dielectric_constant": {"mean": 4.305, "standard_error": 0.199, "cells": 4}, "tauc_gap_ev": {"mean": 7.348, "standard_error": 0.104, "cells": 4}, "mean_coordination": {"mean": 4.098, "standard_error": 0.03, "cells": 6}, "mean_bond_length_angstrom": {"mean": 1.692, "standard_error": 0.011, "cells": 6}, "formation_energy_ev_per_atom": {"mean": -2.979, "standard_error": 0.003, "cells": 6}, "reuss_lower_bound_on_youngs_modulus_gpa": 64.357, "neighbours": {"O": {"Si": {"number": 1.957, "median_distance_angstrom": 1.621}, "Sr": {"number": 0.143, "median_distance_angstrom": 2.665}}, "Si": {"O": {"number": 4.015, "median_distance_angstrom": 1.621}}, "Sr": {"O": {"number": 5.7, "median_distance_angstrom": 2.665}}}, "spectrum": {"note": "Near and below the gap it includes the defect states that so fast a quench leaves.", "photon_energy_ev": [6.3, 6.8, 7.3, 7.8, 8.3, 8.8, 9.3, 9.8, 10.3], "epsilon_2": [0.013, 0.023, 0.038, 0.088, 0.157, 0.299, 0.552, 0.822, 1.114]}, "notes_on_the_results": {"remarks": ["HSE06's highest filled and lowest empty levels at Γ, which may be a defect's, lie 6.31, 5.92, 5.73, 5.12 eV apart in the cells. It puts the six levels on each side of the gap 1.08 eV further apart, on average, than r²SCAN does.", "Tauc's line is fitted to the cells' mean r²SCAN spectrum of independent electrons, raised by that much, where α is 30,000 to 200,000 cm⁻¹. α first reaches 10,000 cm⁻¹ at 7.45 eV and 100,000 cm⁻¹ at 9.00 eV.", "The cells' own indices are 1.448, 1.484, 1.480, 1.505, and those cells' mean density is 2.349 g/cm³."]}, "run_times": ["melt and quench on the learned potential PET-MAD-S 1.6 (with VASP's single points, to correct its pressure), 6 runs (100 to 101 atoms): 6,493 to 7,587 s each on 4 vCPUs (AMD EPYC).", "r²SCAN+rVV10 relaxation in VASP, 6 runs (100 to 101 atoms): 298 to 774 s each on 16 vCPUs (AMD EPYC, Intel Xeon).", "r²SCAN response to a field in VASP, 4 runs (100 to 101 atoms): 816 to 1,301 s each on 16 vCPUs (AMD EPYC, Intel Xeon).", "r²SCAN response to a field in VASP (again, by damped steps, as the Born charges had missed their sum rule), 4 runs (100 to 101 atoms): 1,382 to 2,436 s each on 16 vCPUs (AMD EPYC, Intel Xeon).", "r²SCAN+rVV10 force constants in VASP, 4 runs (100 to 101 atoms): 527 to 655 s each on 16 vCPUs (AMD EPYC, Intel Xeon).", "r²SCAN+rVV10 elastic constants in VASP, 6 runs (100 to 101 atoms): 516 to 1,176 s each on 16 vCPUs (AMD EPYC, Intel Xeon).", "HSE06 levels in VASP, 4 runs (100 to 101 atoms): 149 to 200 s each on 16 vCPUs (AMD EPYC).", "r²SCAN optical spectrum in VASP, 4 runs (100 to 101 atoms): 349 to 766 s each on 16 vCPUs (AMD EPYC, Intel Xeon)."]}